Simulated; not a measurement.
{"formula": "Rb(NH3)2Cl", "space_group": "Ibam", "property": "orbital make-up of the electronic states", "method": {"name": "r²SCAN+rVV10, with Löwdin's projections of the states", "program": "our DFT code", "known_error": "In our tests on 61 crystals, our DFT code and VASP agreed within 0.05 eV on a centre and 1 point on a share nine times in ten, but another choice of orbitals often changes a share by 10 to 60% of itself, and typically moves a centre by 0.1 eV, or by 0.3 for an early metal's d and 0.7 for a metal's p."}, "notes": ["Our DFT code projects the states on free atoms' orbitals, made orthogonal by Löwdin's method, and our own script averages over energy, so counts and shares are approximate.", "A shell's centre is the mean energy of the middle 80% of its filled states, over all its element's atoms, and its marks are the means around their 10% and 90% points. Its count includes its share of the bonds, so a formally empty shell has one too.", "What a shell has below the lowest energy that is counted, as in the 2s bands of N, O and F, is left out, so its count can be short.", "Energies are from the valence-band top, and states are counted down to −12 eV, or −17 for Rb 4p. A shell may have gaps between its marks, so its centre is a mean and needn't be a level. Weight in a distant band can pull a mark far out, and the centre too.", "The shares of the highest filled and the lowest empty state are means over any states that are degenerate with them. Those within 0.3 eV can differ, since a flatter band nearby can outweigh that state.", "These states are calculated without spin–orbit coupling, which would split Rb 4p.", "The remaining notes are on the crystal's structure and ground state.", "The gap in r²SCAN+rVV10 is typically 20 to 30% too narrow, by our tests."], "caution": "Some of these results are doubtful; see the notes after them.", "values": {"filled_shells": {"Rb 4p": {"electrons_per_atom": 6.0, "centre_eV": -9.01, "lower_mark_eV": -9.1, "upper_mark_eV": -8.9}, "N 2p": {"electrons_per_atom": 4.4, "centre_eV": -3.58, "lower_mark_eV": -5.8, "upper_mark_eV": -0.3}, "H 1s": {"electrons_per_atom": 0.5, "centre_eV": -5.47, "lower_mark_eV": -6.0, "upper_mark_eV": -4.7}, "Cl 3p": {"electrons_per_atom": 5.7, "centre_eV": -0.88, "lower_mark_eV": -1.2, "upper_mark_eV": -0.6}}, "shares_within_0.3_eV_of_the_valence_band_top_percent": {"N 2p": 83, "Cl 3p": 8, "H 1s": 1, "the rest": 8}, "shares_within_0.3_eV_of_the_conduction_band_bottom_percent": {"H 1s": 11, "N 2p": 1, "Cl 3p": 1, "the rest": 87}, "shares_of_the_highest_filled_state_percent": {"N 2p": 87, "Cl 3p": 6, "the rest": 7}, "shares_of_the_lowest_empty_state_percent": {"H 1s": 11, "N 2p": 1, "the rest": 89}}, "structure": {"cell": {"a": 6.947, "b": 7.029, "c": 9.691}, "sites": [["Rb", "4a", 0, 0, 0.25], ["N", "8j", 0.1885, 0.2181, 0], ["H", "8j", 0.1716, 0.6762, 0], ["H", "16k", 0.1708, 0.3066, 0.0824], ["Cl", "4b", 0.5, 0, 0.25]], "relaxed_in": "r²SCAN+rVV10", "starting_structure": "a calculated one from the Alexandria database"}, "ground_state": {"method": "r²SCAN+rVV10", "program": "our DFT code", "energy_above_hull_meV_per_atom": 15, "magnetic_order": "none"}, "notes_on_the_results": {"notes": ["The highest energy at which Rb 4p holds most of the states is −8.89 eV, and the next band begins 2.55 eV above that.", "The rest of the states lies in shells that aren't named, such as most elements' outer s, or in no orbital, as between the atoms. At the conduction-band bottom it is so large that the named shells are a poor description. Most metals' empty p shells aren't projected on, so their neighbours' counts and shares take in part of that weight.", "The remaining notes are on the crystal's structure and ground state.", "The crystal's relaxation began in space group C2/c with 20 atoms in the primitive cell, and ended within 0.03 Å of the higher symmetry of space group Ibam.", "The crystal's strongest bonds, judged by their lengths, formed chains before its relaxation, and now form a three-dimensional network."]}, "run_times": {"this_property": ["Our DFT code, r²SCAN+rVV10 single point with density of states (20 atoms, 5×5×5 k-mesh, 11×11×11 k-mesh for the density of states): 26 s on 16 vCPUs (Intel Xeon)."]}}